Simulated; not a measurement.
{"formula": "Na6RaO4", "space_group": "P4_2/nmc", "property": "relaxed structure and formation energy", "method": {"name": "r²SCAN", "program": "dft", "known_error": "On oxides and halides in our tests, it missed measured formation enthalpies by 0.07 eV per atom and volumes by 1% on average."}, "notes": ["A learned potential took the relaxation's first steps, and DFT finished it. No distortion of lower symmetry was looked for, except any that an order of spins or orbitals brings, so the crystal may be unstable against one.", "The values with spin–orbit coupling rest on a further run, with no atom moved. All the others leave it out.", "The hull is built from a list of measured and predicted phases of these elements, in the same method. Most of those were relaxed by a learned potential and then loosely by DFT, which in a few left the potential's cell as it was.", "A label such as Na1 counts that element's sites, in the structure's order.", "The formation energy is relative to bcc Na, bcc Ra and O₂ molecules.", "Nearly all the compounds of Ra from which the hull is built are copies of like elements' compounds, so a missing competing phase is likelier than usual.", "Radium has no stable isotope, so this crystal is radioactive.", "The gap in r²SCAN is typically 20 to 30% too narrow, by our tests."], "structure": {"origin_choice": 2, "cell": {"a": 8.109, "c": 5.656}, "sites": [["Na", "4d", 0.25, 0.25, 0.2417], ["Na", "8f", 0.537, 0.463, 0.25], ["Ra", "2a", 0.75, 0.25, 0.75], ["O", "8g", 0.25, 0.0216, 0.4922]], "relaxed_in": "r²SCAN", "before_relaxation": {"source": "a guess, made by putting other elements into another crystal's structure, with its cell estimated from like compounds, by learned potentials and a fit to DFT's volumes", "space_group": "P4_2/nmc", "origin_choice": 2, "cell": {"a": 8.121, "c": 5.678}, "sites": [["Na", "4d", 0.25, 0.25, 0.2303], ["Na", "8f", 0.5395, 0.4605, 0.25], ["Ra", "2a", 0.75, 0.25, 0.75], ["O", "8g", 0.25, 0.02, 0.4842]]}}, "values": {"formation_energy_eV_per_atom": -1.525, "energy_above_hull_meV_per_atom": 44, "cohesive_energy_eV_per_atom": 3.28, "band_gap_eV": 1.85, "gap_is_direct": false, "least_direct_gap_eV": 1.94, "density_g_per_cm3": 3.82, "volume_Å3_per_atom": 16.9, "magnetic_order": "none", "formation_energy_with_spin_orbit_eV_per_atom": -1.527, "band_gap_with_spin_orbit_eV": 1.79, "least_direct_gap_with_spin_orbit_eV": 1.8, "dimensions_of_bonding": 3, "is_polar": false, "nearest_neighbours_Å": {"Na–O": 2.31, "Ra–O": 2.59}, "neighbours": {"Na1": "4 O at 2.33 Å [NaO₄ tetrahedron, angles 105 to 112°]", "Na2": "4 O (2 at 2.31 and 2 at 2.70 Å, the nearest two 135° apart) [NaO₄ tetrahedron, uneven bonds, angles 100 to 135°]", "Ra": "4 O at 2.59 Å [RaO₄ tetrahedron, angles 106 to 116°]", "O": "6 Na (2 at 2.31, 2 at 2.33 and 2 at 2.70 Å) and 1 Ra at 2.59 Å"}, "shortest_distances_of_other_pairs_Å": {"Na–Na": 2.83, "Na–Ra": 3.29}, "lowest_mixture_of_other_formulas": [{"formula": "Na2O", "space_group": "Fm-3m", "share_of_atoms": 0.818, "formation_energy_eV_per_atom": -1.356, "structure_is_from": "the Materials Project"}, {"formula": "RaO", "space_group": "Fm-3m", "share_of_atoms": 0.182, "formation_energy_eV_per_atom": -2.527, "structure_is_by_analogy": true}], "energy_above_that_mixture_meV_per_atom": 44}, "notes_on_the_results": {"notes": ["Through its 4 O, Na1 shares edges with 6 Na, and corners with 8 Na (Na–O–Na 106 to 123°) and 4 Ra. Through its 4 O, Na2 shares edges with 4 Na and 1 Ra, and corners with 12 Na (Na–O–Na 97 to 167°) and 2 Ra. Through its 4 O, Ra shares edges with 4 Na, and corners with 16 Na.", "Another structure of this formula, one built by analogy with a form of Na₆BaO₄, in space group I-43m, lies 19 meV per atom above the crystal.", "The relaxed crystal is itself among the listed phases, one built by analogy with a form of Na₆BaO₄.", "No moments survive from a start with parallel spins.", "The band gap is indirect, from Z to Γ. The least direct gap lies at Γ."]}, "run_times": {"relaxation_and_ground_state": ["The learned potential PET-MAD, first guess at the structure, which DFT may not use (22 atoms): 11 s on 4 vCPUs (Intel Xeon).", "r²SCAN single point, 3 runs (22 atoms): from 18 s (16 k-points) to 64 s (24 k-points, spin-polarised) on 4 vCPUs (Intel Xeon), summing to 2.1 min.", "r²SCAN relaxation (22 atoms, 24 k-points, 7 steps): 1.9 min on 4 vCPUs (Intel Xeon).", "r²SCAN single point with band energies (22 atoms, 24 k-points, bands at 39 k-points): 13 s on 16 vCPUs (Intel Xeon).", "r²SCAN single point with band energies (22 atoms, 24 k-points, bands at 6 k-points): 26 s on 4 vCPUs (Intel Xeon).", "r²SCAN+SOC single point with band energies (22 atoms, 16 k-points, bands at 10 k-points): 60 s on 16 vCPUs (Intel Xeon).", "Together these used 38 vCPU-minutes."]}}